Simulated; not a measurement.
{"formula": "ThMoB4", "space_group": "Cmmm", "property": "relaxed structure and formation energy", "method": {"name": "r²SCAN", "program": "our DFT code", "known_error": "On alloys and other crystals with few anions or none in our tests, it missed measured formation enthalpies by 0.05 eV per atom and volumes by 1.5% on average. Its competing phases and elements may have used one too. Put on one zero, their energies agreed within 0.13 meV per atom in nine of ten, but about one magnetic run in fifty ended in another state."}, "notes": ["A learned potential took the relaxation's first steps, and DFT finished it. No distortion of lower symmetry was looked for, except any that an order of spins or orbitals brings, so the crystal may be unstable against one.", "The values with spin–orbit coupling rest on a further run, with no atom moved and the spins started along c. All the others leave it out. In our tests on ThN and ThTe, the coupling raised the formation energy by 0.01 eV per atom in our DFT code, but by 0.06 and 0.03 in VASP.", "The hull is built from a list of measured and predicted phases of these elements, in the same method. Most of those were relaxed by a learned potential and then loosely by DFT, which in a few left the potential's cell as it was.", "In our tests the cohesive energies of 22 transition metals missed by 0.4 eV per atom on average, and a compound carries its elements' errors in proportion.", "In our tests the cohesive energies of Th to Cm missed by up to 1 eV per atom.", "The states at the Fermi level are averaged over about 0.1 eV.", "A label such as B1 counts that element's sites, in the structure's order.", "The formation energy is relative to fcc Th, bcc Mo and α-rhombohedral B.", "Thorium has no stable isotope, so this crystal is radioactive."], "caution": "Some of these results are doubtful; see the notes after them.", "structure": {"cell": {"a": 7.496, "b": 9.621, "c": 3.79}, "sites": [["Th", "4i", 0, 0.1981, 0], ["Mo", "4g", 0.3291, 0, 0], ["B", "4h", 0.1299, 0, 0.5], ["B", "4j", 0, 0.4103, 0.5], ["B", "8q", 0.2206, 0.3442, 0.5]], "relaxed_in": "r²SCAN", "before_relaxation": {"source": "a measured one from the Crystallography Open Database", "space_group": "Cmmm", "cell": {"a": 7.481, "b": 9.658, "c": 3.771}, "sites": [["Th", "4i", 0, 0.1979, 0], ["Mo", "4g", 0.3292, 0, 0], ["B", "4h", 0.121, 0, 0.5], ["B", "4j", 0, 0.407, 0.5], ["B", "8q", 0.234, 0.345, 0.5]]}}, "values": {"formation_energy_eV_per_atom": -0.6, "energy_above_hull_meV_per_atom": 0, "cohesive_energy_eV_per_atom": 6.66, "band_gap_eV": 0.0, "states_at_fermi_level_per_eV_per_atom": 0.33, "unenhanced_sommerfeld_coefficient_mJ_per_K2_per_mol_of_atoms": 0.77, "density_g_per_cm3": 9.02, "volume_Å3_per_atom": 11.39, "magnetic_order": "ferromagnetic", "kind_of_order_is_decided_in_this_method": false, "net_moment_μB_per_formula_unit": 0.33, "formation_energy_with_spin_orbit_eV_per_atom": -0.601, "band_gap_with_spin_orbit_eV": 0.0, "states_at_fermi_level_with_spin_orbit_per_eV_per_atom": 0.32, "dimensions_of_bonding": 3, "is_polar": false, "nearest_neighbours_Å": {"B–B": 1.73, "Mo–B": 2.41, "Th–B": 2.79}, "neighbours": {"Th": "14 B at 2.79 to 2.88 Å, 4 Mo (2 at 3.12 and 2 at 3.17 Å) and 5 Th (2 at 3.79, 1 at 3.81 and 2 at 3.88 Å)", "Mo": "10 B (2 at 2.41 and 8 at 2.44 Å), 1 Mo at 2.56 Å and 4 Th (2 at 3.12 and 2 at 3.17 Å)", "B1": "3 B (2 at 1.87 and 1 at 1.95 Å), 2 Mo at 2.41 Å and 4 Th at 2.86 Å", "B2": "3 B (1 at 1.73 and 2 at 1.77 Å), 4 Mo at 2.44 Å and 2 Th at 2.79 Å", "B3": "3 B (1 at 1.77 and 2 at 1.87 Å), 2 Mo at 2.44 Å and 4 Th (2 at 2.85 and 2 at 2.88 Å)"}, "lowest_mixture_of_other_formulas": [{"formula": "ThB4", "space_group": "P4/mbm", "share_of_atoms": 0.625, "formation_energy_eV_per_atom": -0.652, "structure_is_from": "the Materials Project"}, {"formula": "MoB", "space_group": "I4_1/amd", "share_of_atoms": 0.333, "formation_energy_eV_per_atom": -0.525, "structure_is_from": "the Materials Project"}, {"formula": "Th", "share_of_atoms": 0.042}], "energy_above_that_mixture_meV_per_atom": -18}, "measured": ["Measured at an unlisted temperature: a = 7.481 Å, b = 9.658 Å and c = 3.771 Å (Monatshefte für Chemie 105, 1082, 1974; COD 1511487). The relaxed volume is 0.3% larger. In the measured cell, the relaxed fractional coordinates put every atom within 0.11 Å of its measured place. One B atom's 3 nearest B in the measured crystal lie at a mean of 1.83 Å, and in the relaxed one the same atoms lie at a mean of 1.76 Å. Either the calculation or the measurement may be at fault, since published coordinates are often much less sure than the cell.", "Measured: density 9.05 g/cm³ (X-ray density, X-ray diffraction).", "Measured: volume 11.35 Å³/atom (diffraction)."], "notes_on_the_results": {"notes": ["Another structure of this formula, one built by analogy with a form of PuMoB₄, in space group Pbam, lies 3 meV per atom below the crystal, which counts as a tie, and has nearly the same volume.", "The relaxed crystal is itself among the listed phases, one from the Materials Project, and the Materials Project or the COD lists a sample in its space group.", "The magnetic order is undecided, since the lowest states are too close to rank with confidence. DFT often gives a metal weak moments that the real one lacks, so this one's may not be real."]}, "run_times": {"relaxation_and_ground_state": ["Our DFT code, r²SCAN single point, 3 runs (12 atoms): from 6 s (72 k-points, spin-polarised) to 17 s (640 k-points) on 4 vCPUs (AMD EPYC), summing to 31 s.", "Our DFT code, r²SCAN single point, 11 runs (spin-polarised): from 7 s (12 atoms, 336 k-points, light settings) to 26 s (24 atoms, 192 k-points, light settings) on 16 vCPUs (AMD EPYC), summing to 2.8 min.", "Our DFT code, r²SCAN relaxation (12 atoms, 288 k-points, spin-polarised, 6 steps): 12 s on 16 vCPUs (AMD EPYC).", "Our DFT code, r²SCAN single point with band energies (12 atoms, 640 k-points, bands at 272 k-points, spin-polarised): 17 s on 16 vCPUs (AMD EPYC).", "Our DFT code, r²SCAN single point with density of states (12 atoms, 128 k-points, 1,024-point k-mesh for the density of states, spin-polarised): 9 s on 16 vCPUs (AMD EPYC).", "Our DFT code, r²SCAN+SOC single point with density of states (12 atoms, 128 k-points, 1,024-point k-mesh for the density of states): 68 s on 16 vCPUs (AMD EPYC).", "Together these used 75 vCPU-minutes."]}}